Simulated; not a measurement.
{"formula": "Co3S4", "space_group": "Fd-3m", "property": "relaxed structure and ground state", "method": {"name": "PBE+U (U = 3.32 eV on Co)", "program": "dft", "in_general": "The crystal is relaxed with density functional theory in a plane-wave PAW code, using PBE+U, with spin. That is PBE, a GGA functional, with Dudarev's U of 2.4 eV on V, 2.8 eV on Cr, 3.9 eV on Mn, 3.5 eV on Fe, 3.32 eV on Co, 6.2 eV on Ni, 4.38 eV on Mo and 6.2 eV on W. DFT starts from a learned potential's guess (PET-MAD or PET-OMat) where that lies near the starting structure, and from the starting structure too where the guess goes far. A few collinear magnetic orders are tried wherever a moment survives, and the relaxation keeps the starting symmetry unless such an order, or an order of the orbitals, lowers it. All this is at 0 K, for perfectly ordered crystals, without zero-point energy, spin–orbit coupling or long-range dispersion forces. Each U acts on the metal's d orbitals, made orthogonal to its neighbours' orbitals. The values are those that Wang et al. use (2021, Sci. Rep. 11, 15496), but we refitted V's, Cr's and Fe's to measured enthalpies, since theirs act on other orbitals and are too strong on these. With a U the d electrons can settle in several states. So where a magnetic ion's electrons have a choice of orbitals, or a magnet has little or no gap, the DFT code searches for the lowest state within the cell. Where its orbitals have less symmetry than the crystal, the atoms are free to follow.", "caveats": ["The U was chosen for oxides and halides. In our tests with r²SCAN and its own U on 17 magnetic insulators of Cr to Ni with S, Se or Te, the gaps missed the measured ones by 0.6 eV on average with that U, and by 0.7 without. Those of Cr and Mn stayed too narrow, and those of FePS₃, La₂Co₂O₃Se₂ and NiS₂ became about 1 eV too wide. It also gave gaps of about 1.5 eV to NiS, which is probably a metal (Panda et al., arXiv:1311.7443), and to FeS as it relaxed from NiS's structure, though its real form has 0.04 (quoted by Ricci and Bousquet, arXiv:1511.01327)."]}, "notes": ["The U was chosen for oxides and halides. In our tests with r²SCAN and its own U on 17 magnetic insulators of Cr to Ni with S, Se or Te, the gaps missed the measured ones by 0.6 eV on average with that U, and by 0.7 without. Those of Cr and Mn stayed too narrow, and those of FePS₃, La₂Co₂O₃Se₂ and NiS₂ became about 1 eV too wide. It also gave gaps of about 1.5 eV to NiS, which is probably a metal (Panda et al., arXiv:1311.7443), and to FeS as it relaxed from NiS's structure, though its real form has 0.04 (quoted by Ricci and Bousquet, arXiv:1511.01327)."], "structure": {"origin_choice": 2, "cell": {"a": 9.599}, "sites": [["Co", "8a", 0.125, 0.125, 0.125], ["Co", "16d", 0.5, 0.5, 0.5], ["S", "32e", 0.2637, 0.2637, 0.2637]], "relaxed_in": "PBE+U (U = 3.32 eV on Co)", "starting_structure": "a measured one from the Crystallography Open Database", "before_relaxation": {"space_group": "Fd-3m", "origin_choice": 2, "cell": {"a": 9.401}, "sites": [["Co", "8a", 0.125, 0.125, 0.125], ["Co", "16d", 0.5, 0.5, 0.5], ["S", "32e", 0.26, 0.26, 0.26]]}}, "values": {"volume_Å3_per_atom": 15.79, "density_g_per_cm3": 4.58, "band_gap_eV": 0.81, "least_direct_gap_eV": 1.19, "magnetic_order": "antiferromagnetic", "net_spin_moment_μB_per_formula_unit": 0.0, "largest_atomic_spin_moment_μB": 2.28}, "measured": ["Measured at an unlisted temperature: a = 9.401 Å (Lundqvist and Westgren, Zeitschrift für anorganische und allgemeine Chemie, 1938; COD 1011005). Cells that old were often given in kX units, and so may be 0.2% too short. The relaxed volume is 6.5% larger. In the measured cell, the relaxed fractional coordinates put every atom within 0.06 Å of its measured place."], "notes_on_the_results": {"notes": ["Relaxed Co₃S₄: space group Fd-3m, 14 atoms in the primitive cell, 15.79 Å³ per atom, 4.58 g/cm³", "Neighbours: Co1 has 4 S at 2.31 Å [CoS₄ tetrahedron]. Co2 has 6 S at 2.28 Å [CoS₆ octahedron, angles 83 to 97°]. S has 4 Co (3 at 2.28 and 1 at 2.31 Å). The shortest Co–Co distance is 3.39 Å.", "Formation energy: not given, since in PBE+U it is measured from an energy of Co fitted to oxides and halides, which may not hold here. In our tests in r²SCAN+U such fitted energies put FeS₂, MoS₂, VN, WC and NiAl 0.3 to 0.6 eV per atom above their measured enthalpies.", "Energy above competing phases: not given, for the same reason.", "Magnetism: antiferromagnetic, with no net moment. Spins are opposed in all of the Co1–Co1 pairs at 4.16 Å. The spins form alternating (100) layers, 2.4 Å apart. The moments within atomic spheres, whose radii are about 0.4 of each atom's shortest bond and so grow with it, are Co1 ±2.28 μB.", "This is the lowest state found from 11 collinear starts. On the structure relaxed from parallel spins, rougher runs with fewer k-points give the states these energies in meV per magnetic atom, by the share of Co1–Co1 pairs that are opposed: this order (all at 4.17 Å), −51; 3/4 at 4.17 Å, −36; half at 4.17 Å, −28; 1/4 at 4.17 Å, −12.9; parallel, 0. With each relaxed and with the full k-points, this state lies 52 meV per magnetic atom below parallel spins. The list leaves out the state without moments, which lies at +1711. The atoms that count as magnetic here are 1/3 of the Co.", "Occupations of the d shells' natural orbitals, out of 1 for each spin, with U = 3.32 eV on Co: Co1, majority 0.99 × 2, 0.98 × 3 and minority 0.98 × 2, 0.20 × 3; Co2, 0.98 × 2, 0.96, 0.49 × 2 in both spins.", "These electrons may settle in several states, and this is the lowest that a search found in this cell. A run that starts from free atoms' orbitals, with high parallel spins, ends instead in a metal. That lies 2 meV per atom above the lowest state that a search of the orbitals finds, with both on a starting guess that a learned potential had relaxed and DFT hadn't.", "Band gap (PBE+U): 0.81 eV, indirect, from a point near k = (0.4, 0.4, 0.05) to a point near k = (1, 0.08, 0). The least direct gap is 1.19 eV, at a point near k = (1, 0.08, 0). Here k is in the reciprocal axes of the conventional cell."], "on_the_method": {"caveats": ["Formation energy: not given, since in PBE+U it is measured from an energy of Co fitted to oxides and halides, which may not hold here. In our tests in r²SCAN+U such fitted energies put FeS₂, MoS₂, VN, WC and NiAl 0.3 to 0.6 eV per atom above their measured enthalpies."]}}, "run_times": {"this_calculation": ["PBE+U single point, 28 runs: from 3 s (14 atoms, 4×4×4 k-mesh, light settings) to 51 s (14 atoms, 5×5×5 k-mesh, spin-polarised, light settings) on 4 vCPUs, summing to 8.3 min.", "PBE+U search for the lowest filling of the orbitals, 3 runs (14 atoms, spin-polarised, light settings): from 6 s to 32 s (both of those: 16 k-points) on 4 vCPUs, summing to 60 s.", "PBE+U single point (14 atoms, 4×4×4 k-mesh, spin-polarised): 31 s on 4 vCPUs (AMD EPYC).", "PBE+U relaxation (14 atoms, 6×6×6 k-mesh, spin-polarised, 7 steps): 30 s on 16 vCPUs (AMD EPYC).", "PBE+U relaxation (14 atoms, 5×5×5 k-mesh, spin-polarised, 4 steps): 29 s on 4 vCPUs (Intel Xeon).", "PBE+U single point with band energies, 3 runs (14 atoms, 6×6×6 k-mesh, spin-polarised): from 13 s (bands at 11 k-points) to 18 s (bands at 14 k-points) on 4 vCPUs, summing to 49 s.", "Together these used 53 vCPU-minutes."]}}